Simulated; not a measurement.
{"formula": "Ni2NbGa", "space_group": "Fm-3m", "property": "relaxed structure and ground state", "method": {"name": "PBE", "program": "VASP 6.6.1", "in_general": "The crystal is relaxed with density functional theory in VASP, a plane-wave PAW code, using PBE, a GGA functional, with spin. DFT starts from a learned potential's guess (PET-MAD or PET-OMat) where that lies near the starting structure, and from the starting structure too where the guess goes far. A few collinear magnetic orders are tried wherever a moment survives, and the relaxation keeps the starting symmetry unless such an order lowers it. All this is at 0 K, for perfectly ordered crystals, without zero-point energy, spin–orbit coupling, a Hubbard U or long-range dispersion forces. VASP gives the energies, forces and stresses, and our own optimiser moves the atoms and the cell, with the stress corrected for the finite cutoff."}, "structure": {"cell": {"a": 5.991}, "sites": [["Ni", "8c", 0.25, 0.25, 0.25], ["Nb", "4a", 0, 0, 0], ["Ga", "4b", 0.5, 0.5, 0.5]], "relaxed_in": "PBE", "starting_structure": "a calculated one from the Materials Project", "before_relaxation": {"space_group": "Fm-3m", "cell": {"a": 5.947}, "sites": [["Ni", "8c", 0.25, 0.25, 0.25], ["Nb", "4a", 0, 0, 0], ["Ga", "4b", 0.5, 0.5, 0.5]]}}, "values": {"volume_Å3_per_atom": 13.44, "density_g_per_cm3": 8.65, "formation_energy_eV_per_atom": -0.345, "band_gap_eV": 0.0, "magnetic_order": "none"}, "notes_on_the_results": {"notes": ["Relaxed Ni₂NbGa: space group Fm-3m, 4 atoms in the primitive cell, 13.44 Å³ per atom, 8.65 g/cm³", "Neighbours: Ni has 4 Ga at 2.59 Å, 4 Nb at 2.59 Å and 6 Ni at 3.00 Å. Nb has 8 Ni at 2.59 Å and 6 Ga at 3.00 Å. Ga has 8 Ni at 2.59 Å and 6 Nb at 3.00 Å.", "Formation energy: −0.345 eV per atom, from ferromagnetic fcc Ni (space group Fm-3m), bcc Nb (space group Im-3m) and α-Ga (space group Cmce).", "Magnetism: no moments. No lower state came from starting with parallel spins.", "Band gap (PBE): none, so it is a metal. The density of states at the Fermi level, averaged over about 0.1 eV, is 0.58 per eV per atom."]}, "run_times": {"this_calculation": ["VASP, PBE single point, 3 runs (4 atoms, light settings): from 15 s (432 k-points) to 45 s (5×5×5 k-mesh, spin-polarised) on 16 vCPUs, summing to 89 s.", "The learned potential PET-OMat, finite-difference Hessian to precondition DFT's relaxation, 2 runs (4 atoms): 8 to 12 s each on 4 vCPUs.", "VASP, PBE relaxation, 2 runs (4 atoms): 29 s (7×7×7 k-mesh, 2 steps) and 76 s (2,000 k-points, 4 steps) on 16 vCPUs (AMD EPYC).", "VASP, PBE single point with band energies (4 atoms, 9×9×9 k-mesh, bands at 83 k-points): 29 s on 16 vCPUs (AMD EPYC).", "Together these used 61 vCPU-minutes."]}}